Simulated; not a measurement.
{"material": "amorphous Si₇₈B₁₄Ca₈ oxynitride with 78% N", "nominal_atomic_percent": {"B": 6.01, "Ca": 3.43, "N": 44.54, "O": 12.56, "Si": 33.46}, "how_its_cells_were_made": "The learned potential PET-MAD-S 1.6 cooled 6 melts of about 99 atoms (starting temperature 3900 to 4300 K) at 110 to 120 K/ps, with its pressure corrected to DFT's, to 45% of their starting temperature, and then to 300 K in a few ps. VASP, in r²SCAN+rVV10 without spin, then relaxed each glass's atoms and volume at 0 K. Springs kept the hot anions from pairing. So fast a quench leaves more disorder than a real glass has, and the composition may really crystallise or unmix.", "cell": "Number 3 of 6. One cell's values scatter about the glass's.", "atoms_in_the_cell": {"B": 6, "Ca": 3, "N": 44, "O": 12, "Si": 33}, "structure": {"method": "A learned potential's quench, last relaxed in r²SCAN+rVV10 by our DFT code.", "cubic_cell_side_angstrom": 10.324, "positions_angstrom": {"B": [[4.51, 2.43, 4.17], [0.4, 5.24, 7.1], [5.52, 8.65, 6.89], [9.01, 3.59, 7.79], [9.02, 1.03, 7.42], [7.8, 3.15, 0.92]], "Ca": [[10.11, 7.91, 8.02], [6.36, 1.86, 6.63], [9.09, 0.38, 2.57]], "N": [[2.73, 0.19, 1.33], [6.93, 6.68, 1.3], [6.66, 8.08, 6.24], [8.1, 6.6, 4.31], [6.72, 2.3, 1.41], [6.27, 5.28, 6.27], [3.33, 7.23, 4.31], [0.23, 3.74, 7.54], [8.44, 2.34, 7.45], [2.86, 4.05, 8.82], [9.09, 8.54, 1.58], [4.35, 1.97, 10.02], [1.39, 7.79, 0.93], [4.12, 8.34, 6.89], [9.62, 5.74, 1.59], [8.22, 10.09, 7.45], [6.01, 1.81, 4.1], [2.6, 5.46, 1.8], [4.9, 4.55, 0.48], [0.1, 0.98, 7.09], [2.52, 3.08, 1.36], [5.73, 6.54, 3.78], [0.82, 9.6, 9.06], [0.46, 4.04, 3.06], [1.1, 6.05, 7.98], [0.41, 4.33, 10.25], [7.51, 4.37, 3.04], [3.44, 1.35, 4.13], [4.35, 2.95, 5.73], [4.09, 7.87, 1.62], [5.59, 9.88, 7.75], [5.48, 3.82, 8.07], [3.44, 9.32, 9.62], [0.39, 7.29, 3.64], [7.78, 10.16, 4.62], [1.53, 1.82, 9.44], [5.15, 9.34, 3.61], [1.58, 2.64, 5.47], [8.46, 4.81, 8.19], [2.86, 0.63, 7.22], [4.7, 3.55, 3.1], [7.7, 4.34, 0.19], [3.55, 5.69, 6.83], [0.79, 1.27, 3.04]], "O": [[8.93, 6.85, 9.74], [2.02, 9.41, 3.68], [7.3, 8.8, 9.75], [10.13, 5.64, 5.9], [6.91, 1.08, 9.45], [1.68, 7.82, 5.95], [9.01, 2.87, 1.58], [5.52, 10.25, 0.99], [9.56, 2.64, 4.92], [3.2, 6.59, 9.62], [9.35, 8.19, 5.89], [6.3, 6.13, 9.06]], "Si": [[2.29, 0.56, 3.1], [1.8, 9.19, 10.31], [8.04, 7.8, 0.5], [1.27, 4.34, 1.52], [7.15, 6.1, 2.94], [4.72, 4.43, 6.56], [1.26, 3.47, 9.04], [7.03, 9.97, 8.68], [1.34, 0.62, 8.19], [9.19, 4.3, 2.5], [9.65, 6.85, 4.91], [3.01, 1.78, 5.77], [2.74, 1.72, 0.37], [8.02, 9.17, 5.94], [0.12, 2.48, 6.3], [4.62, 7.78, 3.32], [5.83, 1.37, 0.32], [3.86, 9.7, 7.95], [10.27, 7.36, 1.93], [3.25, 7.17, 6.02], [6.33, 3.06, 2.93], [6.24, 0.11, 4.03], [6.63, 6.62, 5.26], [4.41, 3.6, 9.41], [2.68, 5.7, 8.36], [9.21, 5.23, 10.12], [6.35, 5.45, 0.24], [6.78, 5.03, 7.93], [0.66, 2.62, 3.98], [2.87, 6.85, 0.9], [1.8, 7.98, 4.29], [3.8, 4.18, 1.8], [4.14, 9.42, 0.89]]}}, "density": {"method": "The volume that VASP's r²SCAN+rVV10 gave after the learned potential's quench.", "known_error": "It was 4% from the measured density (root mean square) in 45 oxide glasses and dense films.", "g_per_cm3": 2.9}, "thermal_conductivity": {"method": "Calculated by the harmonic theory of Allen and Feldman, in r²SCAN+rVV10 without spin, by our plane-wave PAW DFT code. That relaxed the cell's atoms again at its volume, to 0.003 eV/Å, and found its force constants by perturbation theory, at 500 eV and Γ. They were interpolated to 4×4×4 wavevectors, with the long-ranged forces of the Born charges. A mode's diffusivity sums its couplings to the others by the heat flux, and we gave that sum's delta function a Gaussian's standard deviation of 1.9 meV, which is four spacings of the lower half of the modes. The modes have Bose–Einstein statistics, and the structure is frozen at every temperature. Anharmonicity, the long free paths of sound waves, any electrons' heat and a film's interfaces are left out.", "known_error": "It usually reads low, and it failed its check on films. For about 55 bulk oxide glasses at room temperature, it gave a median 0.8 of the measured value, and 0.65 to 1.1 for eight in ten. About a quarter of those were measured as diffusivities, which we multiplied by our own heat capacities. For 19 oxide and nitride films the median was 0.8 too, but that range was 0.5 to 1.6, and it predicted the changes between one laboratory's films no better than assuming none. In–Zn and In–Ga–Zn oxides read 0.45 to 0.75, and no oxide of Hf or Zr could be checked. Other temperatures are nearly unchecked, and the cold values can be much lower still, as Si₃N₄'s was at 100 K.", "cautions": ["Some of these results are doubtful; see the notes after them."], "at_300_k_w_per_m_k": 1.23, "along_x_y_and_z_at_300_k_w_per_m_k": [1.29, 1.17, 1.22], "by_temperature_w_per_m_k": {"100 K": 0.459, "150 K": 0.733, "200 K": 0.946, "250 K": 1.11, "300 K": 1.23, "400 K": 1.4, "500 K": 1.5, "600 K": 1.57}, "notes_on_the_results": {"cautions": ["In this cell, halving or doubling the Gaussian changes the value at 100 K by 12%."]}}, "dielectric_response": {"method": "Perturbation theory in r²SCAN+rVV10 by our DFT code, on a shifted 2×2×2 mesh, with the ions' part from the harmonic modes at Γ. One soft mode can dominate that part in a cell.", "known_error": "These weren't themselves checked against measurements. In 356 oxide cells both constants were a median 2% above those of a method in VASP, whose static constant erred by about 25% against measured oxides. That one was 1.6 to 1.8 times too high for five of nine films with much La or Zr, and only 0.4 to 0.6 of the four highest measured constants, those of Nb₂O₅, SrTa₂O₆, LaLuO₃ and a bismuth borate.", "electronic_dielectric_constant": 3.73, "static_dielectric_constant": 8.72, "mean_born_charges_e": {"B": 2.06, "Ca": 2.5, "N": -2.35, "O": -1.95, "Si": 3.24}}, "run_times": ["r²SCAN+rVV10 relaxation, perturbation theory with a field and Allen–Feldman sums in our DFT code (98 atoms): 359 s on 16 vCPUs (AMD EPYC)."]}